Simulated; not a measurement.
{"formula": "Sr3ZnPtO6", "space_group": "R-3c", "property": "lattice thermal conductivity", "of": {"temperature_K": 600}, "method": {"name": "the phonons' Boltzmann equation with three-phonon, four-phonon and isotope scattering, and wave-like tunnelling between branches, on forces from r²SCAN", "program": "The DFT code, phono3py 4.13 and FourPhonon 1.3, with our own scripts for the force constants", "known_error": "In our tests near 300 K, some in PBEsol, crystals that were too anharmonic for this method or had imaginary modes came out at 0.3 to 4 times the measured value."}, "notes": ["Wavevectors q are in the reciprocal axes of the conventional cell.", "The values leave out spin–orbit coupling.", "The remaining notes are on the crystal's structure and ground state.", "In our tests on compounds of Rh, Ir, Pd, Pt or Au with oxygen or a halogen, the gap in r²SCAN was typically 30 to 50% narrower than HSE06's, which may itself be too wide."], "caution": "Some of these results are doubtful; see the notes after them.", "values": {"conductivity_W_per_m_K": null}, "structure": {"cell": {"a": 9.602, "c": 11.245}, "sites": [["Sr", "18e", 0.3644, 0, 0.25], ["Zn", "6a", 0, 0, 0.25], ["Pt", "6b", 0, 0, 0], ["O", "36f", 0.0202, 0.1727, 0.3861]], "relaxed_in": "r²SCAN", "starting_structure": "a measured one from the Crystallography Open Database"}, "ground_state": {"method": "r²SCAN", "program": "dft", "energy_above_hull_meV_per_atom": 0, "magnetic_order": "none"}, "notes_on_the_results": {"notes": ["The conductivity isn't settled, since at 600 K the calculated widths of its phonons are on average 12.3% of their frequencies, and we trust this perturbation theory only up to 8%. The fitted force constants give no imaginary phonon.", "The solution itself came to 1.43 W/(m K), as a mean over directions. That and the figures below may be far off, and count as no values. In our tests, crystals that were too anharmonic mostly came out at 0.4 to 0.9 times their measured conductivities, but CuI at 4 times. The force constants were fitted to the forces in 64 randomly displaced supercells, with Born charges found by perturbation theory with r²SCAN.", "By direction, the solution came to 1.20 W/(m K) in the plane of a and b, and 1.87 along c.", "The heat capacity is 2.89 MJ/(m³ K). In displacements as large as classical thermal motion's, the cubic forces are 21% of the harmonic ones. The strongest bonds set that figure, which says little of a loosely held atom. Over all the modes, most of which carry little heat, the phonons' widths are on average 12.3% of their frequencies. Four-phonon collisions make 23% of the scattering of those that carry the heat.", "Half of the heat is carried by phonons below 61 cm⁻¹, and nine tenths below 348, in a spectrum that reaches 645 and whose widest gap runs from 460 to 531. Half is carried by free paths of over 4.5 nm, in modes that hold 0.82% of the heat capacity. Half is carried by phonons that are faster than 2.8 km/s, and half by those that live longer than 1.5 ps. These medians follow whichever modes still carry the heat, so more scattering can raise them.", "By frequency, in steps of 100 cm⁻¹ from zero, the shares of the heat are 72, 13, 4, 3, 0 and 7%, with 2% above 600. By branch, counted from the lowest at each wavevector, the first 6 carry 16, 27, 24, 3, 2 and 1%, and the other 60 together 27%.", "These are the 8 modes with the largest shares of the heat on this mesh of 375 wavevectors, each with its number of equivalent wavevectors, its frequency, speed and lifetime, and their joint share: branch 3 at q = (1/5, 0, 0), ×6, 43 cm⁻¹, 5.2 km/s, 4.8 ps, 7.4%; branch 2 at q = (1/5, 0, 1/5), ×6, 32 cm⁻¹, 3.3 km/s, 9.1 ps, 4.4%; branch 2 at q = (1/5, 0, 0), ×6, 24 cm⁻¹, 3.0 km/s, 7.6 ps, 3.8%; branch 2 at q = (0, 1/5, 1/5), ×6, 33 cm⁻¹, 3.3 km/s, 6.8 ps, 3.3%; branch 3 at q = (0, 1/5, 1/5), ×6, 51 cm⁻¹, 5.0 km/s, 2.6 ps, 3.0%; branch 1 at q = (1/5, 0, 1/5), ×6, 28 cm⁻¹, 2.9 km/s, 7.3 ps, 2.7%; branch 3 at q = (0, 0, 1/5), ×2, 35 cm⁻¹, 5.8 km/s, 4.7 ps, 2.2%; branch 3 at q = (1/5, 0, 1/5), ×6, 52 cm⁻¹, 4.8 km/s, 1.8 ps, 1.9%. The modes nearest Γ also stand for the longer waves that the mesh misses, so their shares, and those of the lowest frequencies, depend on the mesh. The four-phonon rates are sampled at random, so the lifetime and share of a mode that is scattered mostly that way can be far off.", "It would be 18% higher without four-phonon scattering, the same with one isotope of each element, and the same by relaxation times. Tunnelling between modes gives 46% of it, or 0.65 W/(m K), which is left out of the shares of the heat above. Our own correction for the longest sound waves, which phono3py's mesh samples poorly, gives 8% of the conductivity. In grains of 100 nm, whose walls scatter every phonon, it is 1.35 W/(m K), or 94% as much. Of the heat in those grains, tunnelling aside, half is carried below 68 cm⁻¹ and nine tenths below 376, and the lowest three branches carry 64%. With the bulk crystal's tunnelling, the conductivity within such a grain is 1.13 W/(m K) along a, 1.13 along b and 1.79 along c. Tunnelling isn't calculated again for the mean values without four-phonon scattering, with one isotope of each element and in grains, but is held at 0.65 W/(m K).", "By the fitted force constants, the lowest optical mode at Γ is 106 cm⁻¹, moving the atoms mostly perpendicular to c, with 60% of its kinetic energy on Zn and 37% on Sr; and the lowest mode of the waves that double the cell, at q = (0, 1/2, 1), is 44 cm⁻¹, with 67% of its kinetic energy on O and 33% on Sr.", "At 600 K its phonons are strongly damped. Heat then also shifts their frequencies, which is left out, and can change the value by a third or more.", "A separate calculation of its harmonic spectrum, by frozen waves, found no imaginary mode at its own wavevectors."]}, "run_times": {"this_property": ["Drawing of randomly displaced supercells: 2 s on 4 vCPUs (Intel Xeon).", "r²SCAN single point, 56 runs: from 10 s (110 atoms, 2 k-points) to 42 s (110 atoms, 2×2×2 k-mesh) on 16 vCPUs (AMD EPYC), summing to 18 min.", "r²SCAN single point, 12 runs (66 atoms, 4 k-points): 25 to 35 s each on 4 vCPUs (AMD EPYC), summing to 5.5 min.", "r²SCAN DFPT permittivity and Born charges with their ground state (22 atoms, 32 k-points, further k-points of its own for the field's response): 13 s on 16 vCPUs (AMD EPYC).", "phono3py and FourPhonon, phonon Boltzmann transport with three-phonon scattering and randomly sampled four-phonon processes, after a fit of force constants to given forces (22 atoms, 375 three-phonon q-points): 4.2 min on 16 vCPUs (AMD EPYC).", "Together these used 6.3 vCPU-hours."]}}